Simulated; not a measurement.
{"formula": "Ag6InAl", "space_group": "P4/mmm", "property": "electric field gradients and quadrupole couplings", "method": {"name": "r²SCAN", "program": "dft", "known_error": "In our tests on 74 crystals, 83 quadrupole couplings of various elements lay typically 10% from the measured ones, and within 25% four times in five, though small ones can be far off."}, "notes": ["The gradients are for atoms at rest. Vzz is the tensor's principal value of largest size. A coupling is the size of eQVzz/h, for the isotope's tabulated quadrupole moment Q (Stone, IAEA, INDC(NDS)-0833, 2021). A site's number counts its element's sites in the structure's order.", "Spin–orbit coupling is left out, which can move the gradients at and beside In. In our tests it moved some heavy elements' by next to nothing, and Bi's in Bi₂Se₃ by over half."], "caution": "Some of these results are doubtful; see the notes after them.", "structure": {"cell": {"a": 4.173, "c": 8.035}, "sites": [["Ag", "1a", 0, 0, 0], ["Ag", "1b", 0, 0, 0.5], ["Ag", "4i", 0, 0.5, 0.2606], ["In", "1c", 0.5, 0.5, 0], ["Al", "1d", 0.5, 0.5, 0.5]], "relaxed_in": "r²SCAN", "starting_structure": "a calculated one from the Alexandria database"}, "values": {"sites": {"Ag1": {"Vzz_1e21_V_per_m2": -2.63, "asymmetry": 0.0}, "Ag2": {"Vzz_1e21_V_per_m2": -2.22, "asymmetry": 0.0}, "Ag3": {"Vzz_1e21_V_per_m2": -3.58, "asymmetry": 0.15}, "In": {"Vzz_1e21_V_per_m2": 1.4, "asymmetry": 0.0, "isotope": "115In", "quadrupole_coupling_size_MHz": 26.2, "highest_NQR_line_MHz": 4.37}, "Al": {"Vzz_1e21_V_per_m2": 0.08, "asymmetry": 0.0, "Vzz_axis": "along c", "isotope": "27Al", "quadrupole_coupling_size_MHz": 0.286, "highest_NQR_line_MHz": 0.086}}}, "ground_state": {"method": "r²SCAN", "program": "dft", "energy_above_hull_meV_per_atom": 33, "magnetic_order": "none"}, "notes_on_the_results": {"notes": ["At Al, a coarser mesh of k-points changes the gradient by 38%.", "By Löwdin's projections, Al's p orbital along the axis of Vzz holds 0.86 electrons, and the two across it 0.91 each on average. These counts move charge from anions to cations, so they compare only between sites with like neighbours, and to about 0.03 electron. In our tests an imbalance of under 0.2 electron followed the gradient poorly.", "At Ag1, Ag2, Ag3 and In, a coarser mesh of k-points may change the gradient by up to a quarter, or by 0.04 × 10²¹ V/m² where it is small."]}, "run_times": {"this_property": ["r²SCAN single point with electric field gradients (8 atoms, 2,744 k-points): 8 s on 16 vCPUs (AMD EPYC).", "r²SCAN single point with electric field gradients (8 atoms, 1,296 k-points): 40 s on 4 vCPUs (Intel Xeon).", "r²SCAN single point (8 atoms, 576 k-points): 31 s on 4 vCPUs (Intel Xeon).", "Together these used 6.9 vCPU-minutes."]}}